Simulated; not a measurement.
{"formula": "CaGa4O7", "space_group": "Pmn2_1", "property": "orbital make-up of the electronic states", "method": {"name": "r²SCAN, with Löwdin's projections of the states", "program": "our DFT code", "known_error": "In our tests on 61 crystals, our DFT code and VASP agreed within 0.05 eV on a centre and 1 point on a share nine times in ten, but another choice of orbitals often changes a share by 10 to 60% of itself, and typically moves a centre by 0.1 eV, or by 0.3 for an early metal's d and 0.7 for a metal's p."}, "notes": ["Our DFT code projects the states on free atoms' orbitals, made orthogonal by Löwdin's method, and our own script averages over energy, so counts and shares are approximate.", "A shell's centre is the mean energy of the middle 80% of its filled states, over all its element's atoms, and its marks are the means around their 10% and 90% points. Its count includes its share of the bonds, so a formally empty shell has one too.", "What a shell has below the lowest energy that is counted, as in the 2s bands of N, O and F, is left out, so its count can be short.", "Energies are from the valence-band top, and states are counted down to −12 eV, or −17 for Ga 4s. A shell may have gaps between its marks, so its centre is a mean and needn't be a level. Weight in a distant band can pull a mark far out, and the centre too.", "The shares of the highest filled and the lowest empty state are means over any states that are degenerate with them. Those within 0.3 eV can differ, since a flatter band nearby can outweigh that state.", "The empty d shell of Ca is projected on for the shares, and not for the counts.", "The d shell of Ca is wide enough to take in part of the neighbours' states, so its weight in the filled states can be too high.", "The remaining notes are on the crystal's structure and ground state.", "The gap in r²SCAN is typically 20 to 30% too narrow, by our tests."], "caution": "Some of these results are doubtful; see the notes after them.", "values": {"filled_shells": {"Ga 4s": {"electrons_per_atom": 0.5, "centre_eV": -5.1, "lower_mark_eV": -6.7, "upper_mark_eV": -3.0}, "Ga 4p": {"electrons_per_atom": 0.8, "centre_eV": -2.97, "lower_mark_eV": -6.0, "upper_mark_eV": -1.3}, "O 2p": {"electrons_per_atom": 5.0, "centre_eV": -1.83, "lower_mark_eV": -4.8, "upper_mark_eV": -0.3}}, "shares_within_0.3_eV_of_the_valence_band_top_percent": {"O 2p": 96, "Ga 4p": 1, "Ca 3d": 1, "the rest": 3}, "shares_within_0.3_eV_of_the_conduction_band_bottom_percent": {"Ga 4s": 31, "O 2p": 10, "Ga 4p": 3, "the rest": 55}, "shares_of_the_highest_filled_state_percent": {"O 2p": 96, "Ca 3d": 1, "Ga 4p": 1, "the rest": 3}, "shares_of_the_lowest_empty_state_percent": {"Ga 4s": 32, "O 2p": 7, "Ga 4p": 1, "the rest": 60}}, "structure": {"cell": {"a": 13.138, "b": 5.233, "c": 4.945}, "sites": [["Ca", "2a", 0, 0.057, 0], ["Ga", "4b", 0.1176, 0.6608, 0.462], ["Ga", "4b", 0.2483, 0.1752, 0.4467], ["O", "2a", 0, 0.802, 0.3426], ["O", "4b", 0.124, 0.7597, 0.8193], ["O", "4b", 0.129, 0.3279, 0.3617], ["O", "4b", 0.23, 0.8387, 0.3195]], "relaxed_in": "r²SCAN", "starting_structure": "a calculated one from the Alexandria database"}, "ground_state": {"method": "r²SCAN", "program": "our DFT code", "energy_above_hull_meV_per_atom": 109, "magnetic_order": "none"}, "notes_on_the_results": {"notes": ["The rest of the states lies in shells that aren't named, such as most elements' outer s, or in no orbital, as between the atoms. At the conduction-band bottom it is so large that the named shells are a poor description. Most metals' empty p shells aren't projected on, so their neighbours' counts and shares take in part of that weight.", "The remaining notes are on the crystal's structure and ground state.", "The crystal lies 109 meV per atom above another structure of this formula, a measured one (COD 2002230) in space group C2/c."]}, "run_times": {"this_property": ["Our DFT code, r²SCAN single point with density of states, 2 runs (24 atoms, 75 k-points, 605-point k-mesh for the density of states): 70 to 71 s each on 16 vCPUs (AMD EPYC).", "Of these, the runs added for the analysis of the shells (methods run: r²SCAN) used 19 vCPU-minutes.", "Of these, the runs added for the analysis of the band edges (methods run: r²SCAN) used 19 vCPU-minutes.", "A calculation may also rest on runs that weren't added for it."]}}